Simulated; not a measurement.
{"formula": "TlIr2F11", "space_group": "Ibam", "property": "Mössbauer parameters", "of": {"nucleus": "193Ir"}, "method": {"name": "r²SCAN", "program": "dft", "known_error": "These runs use the DFT code's usual PAW data, as the ground state did."}, "notes": ["The hyperfine field rests on the calculated magnetic order, leaves out its orbital and dipolar parts, which can be as large, and isn't given as a value. It has hardly been tested at this nucleus, and may be several times off.", "Spin–orbit coupling is left out, which can move the gradients at and beside Tl and Ir. In our tests it moved some heavy elements' by next to nothing, and Bi's in Bi₂Se₃ by over half.", "The gradients are those of the magnetic state, whose order, uneven filling of the orbitals or slight distortion can give a site a gradient or an asymmetry that the structure's symmetry forbids.", "The gradient at Ir depends on how its open d shell is filled, which spin–orbit coupling, left out here, can change. In our tests on four salts of Fe with nearly degenerate d orbitals, the splittings were mostly 1.6 to 3 times too large.", "The remaining notes are on the crystal's structure and ground state.", "The ground state's two gaps alone don't show whether spin–orbit coupling has inverted the bands.", "The magnetic orders were compared without spin–orbit coupling, which is strong on Ir, and can change which is lowest.", "r²SCAN can choose the wrong magnetic order, or give one to a crystal that really has none."], "caution": "The crystal's structure or ground state is in some doubt; see the notes after the results.", "values": {"sites": {"Ir": {"isomer_shift_mm_per_s": -0.57, "quadrupole_splitting_mm_per_s": 0.27, "Vzz_1e21_V_per_m2": 1.73, "asymmetry": 0.43, "Vzz_axis": "towards a neighbouring F", "contact_hyperfine_field_T": null}}}, "structure": {"cell": {"a": 9.244, "b": 9.692, "c": 11.096}, "sites": [["Tl", "4a", 0, 0, 0.25], ["Ir", "8j", 0.1293, 0.3372, 0], ["F", "4d", 0.5, 0, 0], ["F", "8j", 0.2471, 0.1823, 0], ["F", "16k", 0.0153, 0.2541, 0.1197], ["F", "16k", 0.243, 0.4201, 0.1202]], "relaxed_in": "r²SCAN", "starting_structure": "a calculated one from the Alexandria database"}, "ground_state": {"method": "r²SCAN", "program": "dft", "energy_above_hull_meV_per_atom": 20, "magnetic_order": "ferromagnetic", "kind_of_order_is_decided_in_this_method": false}, "notes_on_the_results": {"notes": ["The parameters are for atoms at rest. Velocities are for the γ ray of 73 keV. The splitting has the sign of eQVzz, for the ground level's tabulated quadrupole moment Q of +751 mb (Stone, IAEA, INDC(NDS)-0833, 2021).", "At Ir the calculation gives a contact hyperfine field of −74.3 T, counted as positive along the crystal's net spin moment.", "By Löwdin's projections in the DFT code, Ir's d orbitals hold 6.42 electrons, and dxy + dx²−y² − (dxz + dyz)/2 − dz² is −0.25, with z along the axis of Vzz. These counts move charge from anions to cations, so they compare only between sites with like neighbours, and to about 0.03 electron. A positive imbalance makes Vzz more positive, but uneven p orbitals, which aren't counted, often outweigh it.", "The isomer shift is against Ir metal, from the density at the nucleus by a straight line that is fitted to the measured shifts of 7 sites. So few sites make the known error itself unsure, and five of them are complex ions, which we calculated in salts of our own choice.", "The remaining notes are on the crystal's structure and ground state.", "The magnetic order is undecided, since the lowest states are too close to rank with confidence.", "Without a U, the gap in r²SCAN of a compound with moments on an open d shell can be several times too narrow."]}, "run_times": {"this_property": ["r²SCAN single point with electric field gradients (28 atoms, 6×6×6 k-mesh, spin-polarised): 60 s on 16 vCPUs (Intel Xeon).", "r²SCAN single point with electric field gradients on a coarser k-mesh as a check (28 atoms, 108 k-points, spin-polarised): 3.1 min on 4 vCPUs (Intel Xeon).", "r²SCAN single point (28 atoms, 6×6×6 k-mesh, spin-polarised): 90 s on 16 vCPUs (Intel Xeon).", "Together these used 53 vCPU-minutes."]}}